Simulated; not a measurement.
{"formula": "C14H18N4", "space_group": "Pc", "property": "effective masses", "method": {"name": "r²SCAN+rVV10 without spin–orbit coupling or phonons, as the bare bands' conductivity masses, averaged over each edge's carriers at 300 K", "program": "The DFT code and BoltzTraP2 26.3.1"}, "notes": ["A carrier's mass is the harmonic mean over directions.", "The distance to the next band is the least at one k-point, among the states within 0.1 eV of the edge.", "A density-of-states mass gives the effective density of states at 300 K, and can lie under the conductivity mass where a band isn't parabolic.", "Coordinates of k are in the reciprocal axes of the conventional cell.", "The remaining notes are on the crystal's structure and ground state.", "In a crystal of molecules, the gap in r²SCAN+rVV10 was typically 35 to 45% narrower than by G₀W₀ in our tests."], "structure": {"cell": {"a": 7.336, "b": 6.477, "c": 13.686, "beta": 110.19}, "sites": [["C", "2a", 0, 0.0209, 0], ["C", "2a", 0.0529, 0.2519, 0.6478], ["C", "2a", 0.0689, 0.0608, 0.6042], ["C", "2a", 0.0687, 0.2215, 0.0081], ["C", "2a", 0.143, 0.2807, 0.7541], ["C", "2a", 0.1775, 0.0987, 0.17], ["C", "2a", 0.2501, 0.1212, 0.8177], ["C", "2a", 0.2683, 0.0704, 0.2768], ["C", "2a", 0.4302, 0.3474, 0.5226], ["C", "2a", 0.5902, 0.3371, 0.7085], ["C", "2a", 0.6275, 0.369, 0.112], ["C", "2a", 0.6466, 0.465, 0.8069], ["C", "2a", 0.6978, 0.2388, 0.2102], ["C", "2a", 0.8962, 0.0791, 0.4028], ["H", "2a", 0.0509, 0.3351, 0.9477], ["H", "2a", 0.128, 0.4285, 0.788], ["H", "2a", 0.2724, 0.3887, 0.1282], ["H", "2a", 0.3185, 0.1464, 0.9007], ["H", "2a", 0.3509, 0.1929, 0.3263], ["H", "2a", 0.3289, 0.2278, 0.5276], ["H", "2a", 0.3552, 0.4486, 0.4571], ["H", "2a", 0.489, 0.2164, 0.7123], ["H", "2a", 0.5138, 0.4737, 0.3167], ["H", "2a", 0.5536, 0.275, 0.5071], ["H", "2a", 0.5524, 0.2683, 0.0462], ["H", "2a", 0.5795, 0.1412, 0.2168], ["H", "2a", 0.7202, 0.2637, 0.7007], ["H", "2a", 0.7208, 0.3709, 0.8753], ["H", "2a", 0.7531, 0.4356, 0.0968], ["H", "2a", 0.8119, 0.1368, 0.2037], ["H", "2a", 0.8659, -0.0178, 0.3338], ["H", "2a", 0.9726, 0.3749, 0.598], ["N", "2a", 0.1725, 0.2693, 0.1094], ["N", "2a", 0.4941, 0.468, 0.6184], ["N", "2a", 0.7766, 0.3676, 0.3025], ["N", "2a", 0.8542, 0.2734, 0.3979]], "relaxed_in": "r²SCAN+rVV10", "starting_structure": "a measured one from the Crystallography Open Database"}, "values": {"electron_mass_mₑ": 4.5, "electron_masses_by_direction_mₑ": {"at 9° from c": 2.1, "at 9° from the normal to the bc plane": 8.3, "along b": 13}, "electron_density_of_states_mass_mₑ": 4.5, "effective_density_of_conduction_states_at_300_K_per_cm3": 2.4e+20, "conduction_bottom_at": "zone-boundary point k = (0.5, 0.5, 0)", "distance_to_the_next_conduction_band_eV": 0.06, "hole_mass_mₑ": 11, "hole_masses_by_direction_mₑ": {"along c": 5.7, "along b": 16, "normal to the bc plane": 22}, "hole_density_of_states_mass_mₑ": 7.2, "effective_density_of_valence_states_at_300_K_per_cm3": 4.8e+20, "valence_top_at": "zone-boundary point k = (0.5, 0, 0)", "distance_to_the_next_valence_band_eV": 0.0}, "ground_state": {"method": "r²SCAN+rVV10", "program": "dft", "energy_above_hull_meV_per_atom": 186, "magnetic_order": "none"}, "notes_on_the_results": {"notes": ["The remaining notes are on the crystal's structure and ground state.", "Its volume ends 6% smaller than in the measured structure from which it began. The calculation leaves out thermal and zero-point expansion."], "on_the_method": {"known_error": "We have no test on crystals of molecules or on bands as narrow as its electrons' and holes', whose masses depend strongly on the functional, and whose real carriers often hop as small polarons."}}, "run_times": {"this_property": ["r²SCAN+rVV10 single point with band energies, 5 runs (72 atoms, 18 k-points): from 13 s (bands at 33 k-points) to 4.0 min (bands at 320 k-points) on 16 vCPUs, summing to 8.7 min.", "BoltzTraP2, band interpolation and Boltzmann transport (72 atoms, 5 bands, 328 irreducible k-points): 3 s on 4 vCPUs (AMD EPYC).", "Together these used 2.3 vCPU-hours."]}}